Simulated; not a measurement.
{"formula": "LaYPd2Ga2", "space_group": "P-3m1", "property": "vacancy", "of": {"defect": "La vacancy", "charge": 0}, "method": {"name": "r²SCAN supercell, relaxed in a fixed cell", "program": "dft", "known_error": "In 25 pure metals the vacancy's energy was 0.3 eV from the measured one on average and up to 1.1 eV off; no alloy or metallic compound was checked, and of magnetic compounds only two oxides, whose O vacancies were 0.3 and 0.9 eV too high."}, "notes": ["It is in a supercell of 54 atoms that repeats every 10.7 Å.", "In the compound the chemical potential of La is at most its element's, and wherever it is lower, the vacancy costs less by as much."], "values": {"formation_energy_with_its_atom_put_in_its_element_eV": 3.07, "the_same_with_no_atom_moved_eV": 3.98, "element_as": "double hcp La (space group P6_3/mmc)", "change_of_net_moment_muB": 0.0}, "structure": {"cell": {"a": 4.497, "c": 7.313}, "sites": [["La", "1a", 0, 0, 0], ["Y", "1b", 0, 0, 0.5], ["Pd", "2d", "1/3", "2/3", 0.2807], ["Ga", "2d", "1/3", "2/3", 0.7205]], "relaxed_in": "r²SCAN", "starting_structure": "a calculated one from the Alexandria database"}, "ground_state": {"method": "r²SCAN", "program": "dft", "energy_above_hull_meV_per_atom": 32, "magnetic_order": "none"}, "notes_on_the_results": {"notes": ["Relaxing moves the nearest atoms: 6 Ga by 0.36 to 1.53 Å inwards; 6 Pd by 0.04 to 0.20 Å inwards; 2 Y by 0.39 Å inwards on average. The distances that shorten by 0.4 Å or more, to under 3.6 Å, are 3 Ga–Pd from 4.10 to 2.61 Å, 3 Ga–Pd from 4.10 to 3.13 Å, 3 Ga–Ga from 4.50 to 2.96 Å, 6 Ga–Ga from 4.84 to 2.99 Å and 3 Ga–Ga from 4.14 to 3.55 Å.", "One Y lies 8.6 Å away, about as far as the supercell reaches, yet its bond to one Pd, which is 7.2 Å from the defect, goes from 3.05 to 2.95 Å. So the distortion may be that of the defect and its copies together, and a lone one's may differ. A learned potential (PET-OMat) gave DFT its first guess. It also pushed the atoms around this vacancy to look for other minima, and the lowest that it reached in that way led DFT to the form that counts. Such a search can miss a still lower one. Also relaxed: the same site from its first guess, 0.11 eV higher (its largest move is Ga's 1.03 Å and its shortest new contact is Ga–Pd at 2.76 Å)."]}, "run_times": {"this_property": ["The learned potential PET-OMat, relaxations of a supercell with a vacancy (53 atoms, 1 defect position): 54 s on 16 vCPUs (AMD EPYC).", "r²SCAN relaxation in a fixed cell, 4 runs (3×3×3 k-mesh): from 60 s (53 atoms, 5 steps) to 1.8 min (53 atoms, 11 steps) on 16 vCPUs, summing to 5.1 min.", "r²SCAN single point, 10 runs: from 24 s (53 atoms, 3×3×3 k-mesh) to 5.3 min (53 atoms, 175 k-points) on 16 vCPUs, summing to 14 min.", "r²SCAN single point (6 atoms, 243 k-points): 11 s on 4 vCPUs (Intel Xeon).", "Together these used 5.4 vCPU-hours.", "Its runs, timed or not, include those on the perfect crystal, but not any shared ones behind its element's energy."]}}